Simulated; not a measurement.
{"formula": "TiFe4Sn", "space_group": "F-43m", "property": "orbital make-up of the electronic states", "method": {"name": "r²SCAN, with Löwdin's projections of the states", "program": "our DFT code", "known_error": "In our tests on 61 crystals, our DFT code and VASP agreed within 0.05 eV on a centre and 1 point on a share nine times in ten, but another choice of orbitals often changes a share by 10 to 60% of itself, and typically moves a centre by 0.1 eV, or by 0.3 for an early metal's d and 0.7 for a metal's p."}, "notes": ["Our DFT code projects the states on free atoms' orbitals, made orthogonal by Löwdin's method, and our own script averages over energy, so counts and shares are approximate.", "A shell's centre is the mean energy of the middle 80% of its filled states, over all its element's atoms, and its marks are the means around their 10% and 90% points. Its count includes its share of the bonds, so a formally empty shell has one too.", "Energies are from the Fermi level, and states are counted down to −12 eV, or −17 for Ti 3d, Sn 5s and Sn 5p. A shell may have gaps between its marks, so its centre is a mean and needn't be a level. Weight in a distant band can pull a mark far out, and the centre too.", "Densities of states are of both spins, and are converged to about 5%, except beside narrow peaks and in dips. Those at the Fermi level are averaged over about 0.1 eV, so beside a steep edge they take in its tail.", "The rest of the states lies in shells that aren't named, such as most elements' outer s, or in no orbital, as between the atoms. Most metals' empty p shells aren't projected on, so their neighbours' counts and shares take in part of that weight.", "These states are calculated without spin–orbit coupling, which would split Sn 5p.", "The remaining notes are on the crystal's structure and ground state.", "r²SCAN puts the magnetic metals Cr, Fe and Co too low in energy beside many of their compounds, so one that has been made can seem unstable, most of all where that element is among its competing phases.", "r²SCAN can give a metal moments that are too large, or that the real one lacks, and can choose the wrong order."], "structure": {"cell": {"a": 6.923}, "sites": [["Ti", "4a", 0, 0, 0], ["Fe", "16e", 0.6251, 0.6251, 0.6251], ["Sn", "4c", 0.25, 0.25, 0.25]], "relaxed_in": "r²SCAN", "starting_structure": "a calculated one from the Alexandria database"}, "values": {"filled_shells": {"Ti 3d": {"electrons_per_atom": 3.0, "centre_eV": -1.85, "lower_mark_eV": -4.5, "upper_mark_eV": -0.4}, "Fe 3d": {"electrons_per_atom": 6.8, "centre_eV": -2.47, "lower_mark_eV": -4.4, "upper_mark_eV": -0.8}, "Sn 5s": {"electrons_per_atom": 1.4, "centre_eV": -8.65, "lower_mark_eV": -9.8, "upper_mark_eV": -3.8}, "Sn 5p": {"electrons_per_atom": 3.2, "centre_eV": -4.07, "lower_mark_eV": -6.2, "upper_mark_eV": -1.1}}, "states_at_the_fermi_level_per_eV_per_atom": 0.36, "mean_states_per_eV_per_atom_in_ranges_from_the_fermi_level": {"−1.5 to 0 eV": 1.08, "−0.3 to 0 eV": 0.64, "0 to 0.3 eV": 0.64, "0 to 1.5 eV": 0.6}, "shares_at_the_fermi_level_percent": {"Fe 3d": 60, "Ti 3d": 15, "Sn 5p": 14, "Sn 5s": 1, "the rest": 11}, "states_at_the_fermi_level_per_eV_per_atom_of_its_element": {"Ti 3d": 0.32, "Fe 3d": 0.32, "Sn 5s": 0.011, "Sn 5p": 0.29}}, "ground_state": {"method": "r²SCAN", "program": "our DFT code", "energy_above_hull_meV_per_atom": 6, "magnetic_order": "ferrimagnetic"}, "notes_on_the_results": {"notes": ["Within 1.5 eV of the Fermi level the density of states, per eV and atom and averaged over about 0.1 eV, is highest (2.20) at the lower end of that range. Within 1.5 eV of the Fermi level it is lowest (0.29) at +0.55 eV."]}, "run_times": {"this_property": ["Our DFT code, r²SCAN single point with density of states (6 atoms, 9×9×9 k-mesh, 17×17×17 k-mesh for the density of states, spin-polarised): 71 s on 4 vCPUs (AMD EPYC)."]}}